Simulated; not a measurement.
{"material": "Ge₀.₉₀₆₂₅Sn₀.₀₉₃₇₅/ZnS₀.₅₆₂₅Te₀.₄₃₇₅ on Ge(110)", "family": "junctions between semiconductors of different families", "design": {"substrate": "Ge", "face": "110", "first": "Ge0.90625Sn0.09375", "second": "ZnS0.5625Te0.4375"}, "junction": "Ge₀.₉₀₆₂₅Sn₀.₀₉₃₇₅/ZnS₀.₅₆₂₅Te₀.₄₃₇₅ on Ge(110)", "substrate": "Ge", "face": "110", "method": "VASP. Each layer is strained to the substrate's lattice and relaxed in r²SCAN+rVV10. Its band edges are HSE06's, plus the shift that spin–orbit coupling gives the valence edge in r²SCAN. A superlattice of the two, relaxed in r²SCAN, lines them up. An alloy's conduction edge is the centre of its lowest unfolded valley. Its valence edge comes from the centre of its cell's three top levels, split again by the standard three-band formula, with its parents' calculated splitting under this strain and the cell's own strength of spin–orbit coupling.", "check_against_measurements": {"summary": "Against 14 measured junctions between families, the barrier for holes missed by 0.38 eV on average and by up to 0.75. Ten have germanium or its tin alloy as one side, six of them from one laboratory, and all ten steps came out too large in size. Only two join a III–V to a II–VI, and both came out about 0.2 eV too small. The other two, with silicon and copper chloride, came out 0.6 eV too small, and silicon-rich layers were left out of these rules after that was seen. Ten were measured on (001), where the offset depends on the interface's make-up, and all were calculated on (110). Barriers for electrons missed by 0.34 on average, their changes were no better than predicting none, and the gaps weren't scored.", "properties": {"barrier for holes": {"bar": "missed, with values 0.38 eV off on average against a bar of 0.34, though its error in a change is 0.17 where predicting no change has 0.49", "least_change_taken_as_resolved": "0.65 eV"}}, "failed": {"barrier for electrons": "an error in a change of 0.34 eV, against a bar of 0.17 and 0.33 for predicting no change"}}, "limits": "The atoms are at rest and the interfaces abrupt. Each layer is taken as coherent and uniform, whether or not it could be grown so. This method's gaps are mostly too small, by up to about 0.3 eV in cubic III–V compounds, 0.5 in cubic II–VI ones and 0.9 in ZnO, so it can close a narrow gap that is really open. Real interfaces between families mix and dope each other, which is left out. Against the centre of the top levels in cells of 256 atoms, in r²SCAN without spin–orbit coupling, an alloy's valence edge was mostly within 0.04 eV, but up to 0.12 too low in alloys of very unlike anions, whose highest, partly localised level lay up to 0.18 above it. The small cell also mixes the valleys, so the conduction edge can lie 0.3 eV above the cell's lowest level, and is then uncertain by about 0.1.", "definition": "A barrier is the step in energy that a carrier meets in passing from the first layer into the second, as the mean of the superlattice's two interfaces. For electrons it is the second layer's conduction edge less the first's, and for holes the first layer's valence edge less the second's.", "barriers_eV": {"HSE06": {"electrons": 0.491, "holes": 1.403}, "HSE06 with spin–orbit coupling": {"electrons": 0.491, "holes": 1.348}}, "alignment_as_calculated": "of type I, with both carriers in the first layer, though its smaller barrier is near enough to zero for the method's error to change the type", "first_layer": {"material": "Ge0.90625Sn0.09375", "cell": "one special quasirandom structure of 32 atoms", "unstrained_a_by_Vegards_law_A": 5.733, "mean_strain_in_plane_percent": -1.45, "strain_along_growth_axis_percent": 0.89, "mean_tensile_stress_in_plane_GPa": -2.6, "mean_bond_lengths_A": {"Ge–Ge": 2.444, "Ge–Sn": 2.567, "Sn–Sn": 2.69}, "band_gap_eV": {"HSE06": 0.47, "HSE06 with spin–orbit coupling": 0.364}, "HSE06_valleys_above_conduction_edge_eV": {"L": [0.26, 0.24, 0.0, 0.0], "Γ": [0.1], "Δ": [0.43, 0.42, 0.24], "X": [0.59, 0.55, 0.3]}, "splitting_of_top_two_valence_bands_from_its_parents_under_this_strain_eV": 0.105, "small_cells_own_highest_level_above_the_valence_edge_eV": 0.015, "structure_before_relaxing": {"cell_A": [[7.99, 0.0, 0.0], [0.0, 11.3, 0.0], [0.0, 0.0, 8.179]], "symbols": ["Ge", "Ge", "Ge", "Ge", "Ge", "Ge", "Ge", "Ge", "Ge", "Ge", "Ge", "Ge", "Ge", "Ge", "Sn", "Ge", "Ge", "Ge", "Ge", "Ge", "Ge", "Ge", "Ge", "Ge", "Ge", "Ge", "Ge", "Ge", "Ge", "Sn", "Ge", "Sn"], "positions_A": [[0.0, 0.0, 1.022], [0.0, 1.412, 3.067], [1.998, 2.825, 3.067], [1.998, 4.238, 1.022], [0.0, 0.0, 5.112], [0.0, 1.412, 7.157], [1.998, 2.825, 7.157], [1.998, 4.238, 5.112], [0.0, 5.65, 1.022], [0.0, 7.062, 3.067], [1.998, 8.475, 3.067], [1.998, 9.888, 1.022], [0.0, 5.65, 5.112], [0.0, 7.062, 7.157], [1.998, 8.475, 7.157], [1.998, 9.888, 5.112], [3.995, 0.0, 1.022], [3.995, 1.412, 3.067], [5.993, 2.825, 3.067], [5.993, 4.238, 1.022], [3.995, 0.0, 5.112], [3.995, 1.412, 7.157], [5.993, 2.825, 7.157], [5.993, 4.238, 5.112], [3.995, 5.65, 1.022], [3.995, 7.062, 3.067], [5.993, 8.475, 3.067], [5.993, 9.888, 1.022], [3.995, 5.65, 5.112], [3.995, 7.062, 7.157], [5.993, 8.475, 7.157], [5.993, 9.888, 5.112]]}, "structure_after_relaxing": {"cell_A": [[7.99, 0.0, 0.0], [0.0, 11.3, 0.0], [0.0, 0.0, 8.18]], "symbols": ["Ge", "Ge", "Ge", "Ge", "Ge", "Ge", "Ge", "Ge", "Ge", "Ge", "Ge", "Ge", "Ge", "Ge", "Sn", "Ge", "Ge", "Ge", "Ge", "Ge", "Ge", "Ge", "Ge", "Ge", "Ge", "Ge", "Ge", "Ge", "Ge", "Sn", "Ge", "Sn"], "positions_A": [[-0.011, 0.052, 1.056], [-0.003, 1.447, 3.054], [1.979, 2.831, 3.053], [1.979, 4.2, 1.04], [0.062, 0.13, 5.084], [0.015, 1.431, 7.173], [1.997, 2.856, 7.173], [1.98, 4.207, 5.094], [0.001, 5.613, 1.039], [0.013, 7.032, 3.051], [1.994, 8.491, 3.062], [1.988, 9.978, 1.124], [-0.017, 5.637, 5.098], [-0.053, 6.958, 7.177], [1.92, 8.58, 7.149], [1.984, 9.989, 4.999], [4.013, 0.032, 1.042], [3.997, 1.452, 3.054], [6.009, 2.815, 3.067], [6.007, 4.185, 1.054], [3.931, 0.109, 5.095], [3.978, 1.428, 7.172], [5.991, 2.833, 7.157], [6.006, 4.185, 5.08], [3.988, 5.536, 1.125], [3.977, 7.027, 3.045], [5.991, 8.402, 2.983], [6.012, 9.895, 1.048], [4.006, 5.562, 5.003], [4.058, 6.947, 7.169], [6.083, 8.476, 7.259], [6.006, 9.884, 5.104]]}}, "second_layer": {"material": "ZnS0.5625Te0.4375", "cell": "one special quasirandom structure of 32 atoms", "unstrained_a_by_Vegards_law_A": 5.684, "mean_strain_in_plane_percent": -0.6, "strain_along_growth_axis_percent": 0.56, "mean_tensile_stress_in_plane_GPa": -0.6, "mean_bond_lengths_A": {"Zn–S": 2.359, "Zn–Te": 2.596}, "band_gap_eV": {"HSE06": 2.364, "HSE06 with spin–orbit coupling": 2.203}, "HSE06_valleys_above_conduction_edge_eV": {"Γ": [0.0], "X": [0.92, 0.92, 0.77], "L": [0.9, 0.91, 0.79, 0.81], "Δ": [1.01, 1.01, 0.86]}, "splitting_of_top_two_valence_bands_from_its_parents_under_this_strain_eV": 0.04, "small_cells_own_highest_level_above_the_valence_edge_eV": 0.199, "structure_before_relaxing": {"cell_A": [[7.99, 0.0, 0.0], [0.0, 11.3, 0.0], [0.0, 0.0, 8.067]], "symbols": ["Zn", "S", "Zn", "S", "Zn", "Te", "Zn", "S", "Zn", "S", "Zn", "S", "Zn", "Te", "Zn", "Te", "Zn", "S", "Zn", "S", "Zn", "S", "Zn", "Te", "Zn", "S", "Zn", "Te", "Zn", "Te", "Zn", "Te"], "positions_A": [[0.0, 0.0, 1.008], [0.0, 1.412, 3.025], [1.998, 2.825, 3.025], [1.998, 4.238, 1.008], [0.0, 0.0, 5.042], [0.0, 1.412, 7.059], [1.998, 2.825, 7.059], [1.998, 4.238, 5.042], [0.0, 5.65, 1.008], [0.0, 7.062, 3.025], [1.998, 8.475, 3.025], [1.998, 9.888, 1.008], [0.0, 5.65, 5.042], [0.0, 7.062, 7.059], [1.998, 8.475, 7.059], [1.998, 9.888, 5.042], [3.995, 0.0, 1.008], [3.995, 1.412, 3.025], [5.993, 2.825, 3.025], [5.993, 4.238, 1.008], [3.995, 0.0, 5.042], [3.995, 1.412, 7.059], [5.993, 2.825, 7.059], [5.993, 4.238, 5.042], [3.995, 5.65, 1.008], [3.995, 7.062, 3.025], [5.993, 8.475, 3.025], [5.993, 9.888, 1.008], [3.995, 5.65, 5.042], [3.995, 7.062, 7.059], [5.993, 8.475, 7.059], [5.993, 9.888, 5.042]]}, "structure_after_relaxing": {"cell_A": [[7.99, 0.0, 0.0], [0.0, 11.3, 0.0], [0.0, 0.0, 8.083]], "symbols": ["Zn", "S", "Zn", "S", "Zn", "Te", "Zn", "S", "Zn", "S", "Zn", "S", "Zn", "Te", "Zn", "Te", "Zn", "S", "Zn", "S", "Zn", "S", "Zn", "Te", "Zn", "S", "Zn", "Te", "Zn", "Te", "Zn", "Te"], "positions_A": [[0.174, 0.007, 1.183], [0.05, 1.519, 2.958], [2.018, 2.835, 3.02], [2.02, 4.18, 1.085], [0.001, 0.201, 4.859], [0.037, 1.486, 7.119], [2.124, 3.026, 7.078], [2.03, 4.172, 4.973], [0.01, 5.439, 1.156], [0.05, 6.96, 2.969], [2.012, 8.344, 2.88], [2.042, 9.934, 1.12], [0.183, 5.602, 4.88], [0.068, 6.949, 7.112], [1.995, 8.668, 7.27], [2.016, 9.916, 4.992], [3.848, 0.151, 1.029], [3.943, 1.487, 2.98], [5.974, 2.676, 2.876], [5.962, 4.191, 1.101], [3.972, 0.319, 5.048], [3.935, 1.514, 7.129], [5.841, 2.878, 7.255], [5.976, 4.189, 4.993], [3.98, 5.475, 1.174], [3.936, 6.968, 2.969], [5.971, 8.167, 3.022], [5.974, 9.922, 1.092], [3.828, 5.644, 4.874], [3.943, 6.969, 7.115], [6.013, 8.481, 7.064], [5.956, 9.931, 4.96]]}}, "superlattice_before_relaxing": {"cell_A": [[7.99, 0.0, 0.0], [0.0, 11.3, 0.0], [0.0, 0.0, 32.527]], "symbols": ["Ge", "Ge", "Ge", "Ge", "Ge", "Ge", "Ge", "Ge", "Ge", "Ge", "Ge", "Ge", "Ge", "Ge", "Sn", "Ge", "Ge", "Ge", "Ge", "Ge", "Ge", "Ge", "Ge", "Ge", "Ge", "Ge", "Ge", "Ge", "Ge", "Sn", "Ge", "Sn", "Ge", "Ge", "Ge", "Ge", "Ge", "Ge", "Ge", "Ge", "Ge", "Ge", "Ge", "Ge", "Ge", "Ge", "Sn", "Ge", "Ge", "Ge", "Ge", "Ge", "Ge", "Ge", "Ge", "Ge", "Ge", "Ge", "Ge", "Ge", "Ge", "Sn", "Ge", "Sn", "Zn", "S", "Zn", "S", "Zn", "Te", "Zn", "S", "Zn", "S", "Zn", "S", "Zn", "Te", "Zn", "Te", "Zn", "S", "Zn", "S", "Zn", "S", "Zn", "Te", "Zn", "S", "Zn", "Te", "Zn", "Te", "Zn", "Te", "Zn", "S", "Zn", "S", "Zn", "Te", "Zn", "S", "Zn", "S", "Zn", "S", "Zn", "Te", "Zn", "Te", "Zn", "S", "Zn", "S", "Zn", "S", "Zn", "Te", "Zn", "S", "Zn", "Te", "Zn", "Te", "Zn", "Te"], "positions_A": [[7.979, 0.052, 1.056], [7.987, 1.447, 3.054], [1.979, 2.831, 3.053], [1.979, 4.2, 1.04], [0.062, 0.13, 5.084], [0.015, 1.431, 7.173], [1.997, 2.856, 7.173], [1.98, 4.207, 5.094], [0.001, 5.613, 1.039], [0.013, 7.032, 3.051], [1.994, 8.491, 3.062], [1.988, 9.978, 1.124], [7.973, 5.637, 5.098], [7.937, 6.958, 7.177], [1.92, 8.58, 7.149], [1.984, 9.989, 4.999], [4.013, 0.032, 1.042], [3.997, 1.452, 3.054], [6.009, 2.815, 3.067], [6.007, 4.185, 1.054], [3.931, 0.109, 5.095], [3.978, 1.428, 7.172], [5.991, 2.833, 7.157], [6.006, 4.185, 5.08], [3.988, 5.536, 1.125], [3.977, 7.027, 3.045], [5.991, 8.402, 2.983], [6.012, 9.895, 1.048], [4.006, 5.562, 5.003], [4.058, 6.947, 7.169], [6.083, 8.476, 7.259], [6.006, 9.884, 5.104], [7.979, 0.052, 9.237], [7.987, 1.447, 11.234], [1.979, 2.831, 11.233], [1.979, 4.2, 9.221], [0.062, 0.13, 13.264], [0.015, 1.431, 15.353], [1.997, 2.856, 15.353], [1.98, 4.207, 13.274], [0.001, 5.613, 9.219], [0.013, 7.032, 11.231], [1.994, 8.491, 11.242], [1.988, 9.978, 9.305], [7.973, 5.637, 13.278], [7.937, 6.958, 15.357], [1.92, 8.58, 15.329], [1.984, 9.989, 13.179], [4.013, 0.032, 9.222], [3.997, 1.452, 11.234], [6.009, 2.815, 11.247], [6.007, 4.185, 9.234], [3.931, 0.109, 13.276], [3.978, 1.428, 15.352], [5.991, 2.833, 15.338], [6.006, 4.185, 13.26], [3.988, 5.536, 9.305], [3.977, 7.027, 11.225], [5.991, 8.402, 11.163], [6.012, 9.895, 9.228], [4.006, 5.562, 13.183], [4.058, 6.947, 15.349], [6.083, 8.476, 15.439], [6.006, 9.884, 13.284], [0.174, 0.007, 17.544], [0.05, 1.519, 19.318], [2.018, 2.835, 19.381], [2.02, 4.18, 17.446], [0.001, 0.201, 21.219], [0.037, 1.486, 23.48], [2.124, 3.026, 23.438], [2.03, 4.172, 21.333], [0.01, 5.439, 17.517], [0.05, 6.96, 19.329], [2.012, 8.344, 19.24], [2.042, 9.934, 17.48], [0.183, 5.602, 21.241], [0.068, 6.949, 23.472], [1.995, 8.668, 23.63], [2.016, 9.916, 21.353], [3.848, 0.151, 17.389], [3.943, 1.487, 19.341], [5.974, 2.676, 19.236], [5.962, 4.191, 17.461], [3.972, 0.319, 21.409], [3.935, 1.514, 23.49], [5.841, 2.878, 23.616], [5.976, 4.189, 21.354], [3.98, 5.475, 17.534], [3.936, 6.968, 19.329], [5.971, 8.167, 19.382], [5.974, 9.922, 17.452], [3.828, 5.644, 21.234], [3.943, 6.969, 23.475], [6.013, 8.481, 23.424], [5.956, 9.931, 21.32], [0.174, 0.007, 25.627], [0.05, 1.519, 27.402], [2.018, 2.835, 27.464], [2.02, 4.18, 25.529], [0.001, 0.201, 29.302], [0.037, 1.486, 31.563], [2.124, 3.026, 31.522], [2.03, 4.172, 29.417], [0.01, 5.439, 25.6], [0.05, 6.96, 27.413], [2.012, 8.344, 27.323], [2.042, 9.934, 25.564], [0.183, 5.602, 29.324], [0.068, 6.949, 31.556], [1.995, 8.668, 31.714], [2.016, 9.916, 29.436], [3.848, 0.151, 25.473], [3.943, 1.487, 27.424], [5.974, 2.676, 27.32], [5.962, 4.191, 25.544], [3.972, 0.319, 29.492], [3.935, 1.514, 31.573], [5.841, 2.878, 31.699], [5.976, 4.189, 29.437], [3.98, 5.475, 25.618], [3.936, 6.968, 27.413], [5.971, 8.167, 27.466], [5.974, 9.922, 25.536], [3.828, 5.644, 29.318], [3.943, 6.969, 31.558], [6.013, 8.481, 31.508], [5.956, 9.931, 29.403]]}, "superlattice_after_relaxing": {"cell_A": [[7.99, 0.0, 0.0], [0.0, 11.3, 0.0], [0.0, 0.0, 32.527]], "symbols": ["Ge", "Ge", "Ge", "Ge", "Ge", "Ge", "Ge", "Ge", "Ge", "Ge", "Ge", "Ge", "Ge", "Ge", "Sn", "Ge", "Ge", "Ge", "Ge", "Ge", "Ge", "Ge", "Ge", "Ge", "Ge", "Ge", "Ge", "Ge", "Ge", "Sn", "Ge", "Sn", "Ge", "Ge", "Ge", "Ge", "Ge", "Ge", "Ge", "Ge", "Ge", "Ge", "Ge", "Ge", "Ge", "Ge", "Sn", "Ge", "Ge", "Ge", "Ge", "Ge", "Ge", "Ge", "Ge", "Ge", "Ge", "Ge", "Ge", "Ge", "Ge", "Sn", "Ge", "Sn", "Zn", "S", "Zn", "S", "Zn", "Te", "Zn", "S", "Zn", "S", "Zn", "S", "Zn", "Te", "Zn", "Te", "Zn", "S", "Zn", "S", "Zn", "S", "Zn", "Te", "Zn", "S", "Zn", "Te", "Zn", "Te", "Zn", "Te", "Zn", "S", "Zn", "S", "Zn", "Te", "Zn", "S", "Zn", "S", "Zn", "S", "Zn", "Te", "Zn", "Te", "Zn", "S", "Zn", "S", "Zn", "S", "Zn", "Te", "Zn", "S", "Zn", "Te", "Zn", "Te", "Zn", "Te"], "positions_A": [[7.996, 0.012, 1.252], [7.992, 1.619, 3.087], [1.984, 3.01, 3.075], [2.03, 4.257, 0.986], [0.054, 0.311, 5.125], [0.013, 1.604, 7.21], [1.995, 3.027, 7.204], [1.969, 4.369, 5.123], [0.014, 5.596, 1.213], [0.008, 7.206, 3.082], [1.995, 8.672, 3.106], [2.012, 9.974, 1.038], [7.966, 5.805, 5.129], [7.939, 7.114, 7.208], [1.919, 8.74, 7.199], [1.965, 10.157, 5.049], [3.98, 0.111, 1.13], [3.985, 1.629, 3.085], [5.998, 2.989, 3.121], [5.947, 4.283, 1.073], [3.93, 0.25, 5.113], [3.972, 1.591, 7.187], [5.985, 2.997, 7.22], [6.011, 4.333, 5.143], [3.966, 5.679, 1.241], [3.971, 7.23, 3.102], [5.98, 8.59, 3.009], [5.972, 9.984, 1.004], [4.008, 5.704, 5.016], [4.053, 7.098, 7.18], [6.08, 8.625, 7.288], [6.016, 10.04, 5.143], [7.975, 0.211, 9.254], [7.979, 1.594, 11.254], [1.979, 2.966, 11.267], [1.978, 4.355, 9.263], [0.06, 0.306, 13.296], [0.044, 1.49, 15.437], [1.997, 2.94, 15.294], [1.984, 4.389, 13.275], [-0.0, 5.77, 9.247], [0.005, 7.199, 11.246], [1.99, 8.653, 11.303], [1.986, 10.141, 9.358], [7.987, 5.813, 13.285], [7.967, 6.942, 15.453], [1.944, 8.598, 15.327], [1.979, 10.158, 13.255], [4.009, 0.195, 9.237], [4.0, 1.598, 11.261], [6.005, 2.975, 11.307], [5.998, 4.349, 9.292], [3.924, 0.287, 13.323], [3.948, 1.489, 15.467], [5.991, 2.855, 15.294], [6.0, 4.372, 13.31], [3.981, 5.704, 9.33], [3.978, 7.201, 11.243], [5.989, 8.58, 11.17], [6.007, 10.059, 9.237], [3.992, 5.753, 13.202], [4.042, 6.891, 15.508], [6.077, 8.393, 15.261], [6.0, 10.053, 13.296], [0.164, 0.046, 17.371], [0.053, 1.366, 19.309], [2.009, 2.676, 19.363], [1.97, 4.064, 17.43], [0.013, 0.035, 21.189], [0.042, 1.33, 23.447], [2.126, 2.868, 23.409], [2.036, 4.021, 21.309], [-0.002, 5.453, 17.347], [0.06, 6.797, 19.318], [2.009, 8.176, 19.242], [1.989, 9.848, 17.54], [0.192, 5.446, 21.219], [0.07, 6.805, 23.441], [1.999, 8.515, 23.593], [2.033, 9.768, 21.329], [3.847, 0.036, 17.413], [3.956, 1.35, 19.383], [5.994, 2.519, 19.201], [6.022, 4.013, 17.383], [3.979, 0.178, 21.422], [3.943, 1.367, 23.485], [5.852, 2.725, 23.568], [5.985, 4.044, 21.306], [3.999, 5.318, 17.48], [3.937, 6.791, 19.329], [5.982, 7.972, 19.365], [6.014, 9.784, 17.468], [3.835, 5.49, 21.234], [3.952, 6.827, 23.457], [6.019, 8.34, 23.378], [5.957, 9.784, 21.268], [0.18, -0.137, 25.595], [0.054, 1.377, 27.37], [2.019, 2.701, 27.407], [2.026, 4.041, 25.481], [-0.011, 0.034, 29.255], [-0.002, 1.393, 31.513], [2.148, 2.928, 31.504], [2.027, 4.024, 29.361], [0.014, 5.298, 25.563], [0.056, 6.802, 27.388], [2.018, 8.186, 27.261], [2.045, 9.785, 25.514], [0.17, 5.435, 29.3], [0.022, 6.947, 31.469], [1.995, 8.612, 31.645], [2.015, 9.778, 29.331], [3.855, -0.004, 25.453], [3.945, 1.351, 27.386], [5.978, 2.535, 27.264], [5.973, 4.044, 25.491], [3.983, 0.151, 29.433], [3.957, 1.35, 31.527], [5.795, 2.816, 31.715], [5.98, 4.02, 29.386], [3.992, 5.326, 25.582], [3.941, 6.809, 27.387], [5.976, 8.009, 27.423], [5.982, 9.77, 25.499], [3.846, 5.466, 29.284], [3.981, 6.961, 31.463], [6.006, 8.583, 31.636], [5.956, 9.771, 29.358]]}, "run_times": ["r²SCAN+rVV10 relaxation of a strained layer in VASP, 2 runs (32 atoms): 1,775 to 3,023 s each on 16 vCPUs (AMD EPYC).", "r²SCAN and HSE06 levels of a strained layer in VASP, 2 runs (32 atoms): 1,760 to 3,735 s each on 16 vCPUs (AMD EPYC).", "r²SCAN levels of a strained layer, without and with spin–orbit coupling, in VASP, 2 runs (32 atoms): 827 to 1,237 s each on 16 vCPUs (AMD EPYC, Intel Xeon).", "r²SCAN relaxation of the superlattice in VASP (128 atoms): 3,940 s on 60 vCPUs (AMD EPYC)."]}